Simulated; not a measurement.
{"formula": "SnH5C2PO3", "space_group": "Cc", "property": "Pockels effect", "method": {"name": "r²SCAN perturbation theory for χ⁽²⁾, the Raman tensors and the Born charges, and r²SCAN+rVV10 finite displacements for the vibrations at Γ, in a clamped cell at 0 K and at low optical frequency", "program": "The DFT code, with our own scripts for combining those by Veithen, Gonze and Ghosez's formula", "known_error": "The error of these figures isn't known, since our tests against measurement counted no such run."}, "notes": ["The groups that contain hydrogen are held in one orientation here. In a real crystal such groups often turn or are disordered, which can average their share of the effect away.", "Where a cation has a lone pair, as Pb, Bi and Sn can, r²SCAN can greatly overstate the polar distortion, as it did in PbTiO₃ and Sn₂P₂S₆.", "The values leave out spin–orbit coupling.", "The remaining notes are on the crystal's structure and ground state.", "The gap in r²SCAN+rVV10 is typically 20 to 30% too narrow, by our tests."], "values": {"largest_r_pm_per_V": null, "largest_n3r_pm_per_V": null, "largest_n3r_over_the_permittivity_along_the_field_pm_per_V": null}, "structure": {"cell": {"a": 4.597, "b": 18.291, "c": 6.396, "beta": 99.19}, "sites": [["Sn", "4a", 0, 0.0707, 0], ["H", "4a", 0.0702, 0.2632, 0.188], ["H", "4a", 0.1562, 0.3739, 0.8399], ["H", "4a", 0.2418, 0.2433, 0.9662], ["H", "4a", 0.3222, 0.1696, 0.366], ["H", "4a", 0.411, 0.3044, 0.1615], ["C", "4a", 0.0313, 0.3497, 0.9548], ["C", "4a", 0.1988, 0.2866, 0.0749], ["P", "4a", 0.4401, 0.0774, 0.621], ["O", "4a", 0.2245, 0.4647, 0.2136], ["O", "4a", 0.231, 0.0273, 0.4747], ["O", "4a", 0.3017, 0.1122, 0.7995]], "relaxed_in": "r²SCAN+rVV10", "starting_structure": "a measured one from the Crystallography Open Database"}, "ground_state": {"method": "r²SCAN+rVV10", "program": "dft", "energy_above_hull_meV_per_atom": 17, "magnetic_order": "none"}, "notes_on_the_results": {"notes": ["This run failed a check, so its figures are only in these notes, as calculated, and aren't given as values. The polar vibrations' springs are so weak, above all that of the one at 90 cm⁻¹, that an error of 0.06 eV/Å² in the force constants could change the result by more than a quarter. That vibration's kinetic energy is 31% C, 27% Sn, 25% H and 17% O.", "The electrons' response keeps r²SCAN's own gap, which is about 4.5 eV on its k-mesh, though a mesh can miss the band edges. The cell is clamped, as above its acoustic resonances, so the part that a piezoelectric strain adds is left out.", "r in pm/V, with its electrons' and its ions' parts in brackets, and x along a, y along b and z normal to both: r₃₃ = −3.32 (−0.03, −3.29), r₃₁ = +1.43 (+0.25, +1.18), r₅₃ = +1.20 (+0.25, +0.95), r₁₁ = +1.06 (−0.15, +1.21), r₁₃ = −0.86 (+0.53, −1.39), r₂₁ = −0.67 (−0.36, −0.31), and the other independent entries are smaller.", "The largest coefficient for any polarisation of the light and direction of the field is 4.23 pm/V, for light polarised at θ = 24° from z and φ = 180° from x, and a field at θ = 26° from z and φ = 180° from x. The clamped permittivity along that field is 6.92.", "Of that coefficient, taken as positive, the electrons give +0.02 pm/V and the ions +4.21. The ions' largest parts come from the vibrations at 254 cm⁻¹ (+1.07 pm/V, with its kinetic energy 34% on O, 27% on Sn, 17% on H, 13% on C and 10% on P), 122 cm⁻¹ (+0.84 pm/V, with 34% on C, 30% on Sn, 22% on H and 13% on O) and 90 cm⁻¹ (+0.76 pm/V, with 31% on C, 27% on Sn, 25% on H and 17% on O). With the force constants stiffer by an assumed error of 0.06 eV/Å², the largest r would be about 3.51 pm/V. With them as much softer, it could change far more.", "The electrons' refractive index n at low frequency is 1.690 for light polarised along b; 1.727 at θ = 54° from z and φ = 180° from x; 1.746 at θ = 36° from z and φ = 0° from x (x lies along a, and z is normal to a and b). A field E changes the refractive index n by −n³rE/2.", "The product n³r reaches 22.0 pm/V, for about the same light and field as r.", "The ratio of n³r to the clamped permittivity along the field reaches 3.23 pm/V, for light polarised at θ = 23° from z and φ = 180° from x, and a field at θ = 15° from z and φ = 180° from x. There n is 1.732, the clamped permittivity is 6.67, and r is 4.15 pm/V, of which the electrons give +0.08 pm/V and the ions +4.07. The ions' largest parts come from the vibrations at 254 cm⁻¹ (+1.10 pm/V, with its kinetic energy 34% on O, 27% on Sn, 17% on H, 13% on C and 10% on P) and 122 cm⁻¹ (+1.02 pm/V, with 34% on C, 30% on Sn, 22% on H and 13% on O). With the force constants stiffer by an assumed error of 0.06 eV/Å², the r in the largest n³r over the permittivity would be about 3.46 pm/V. With them as much softer, it could change far more."]}, "run_times": {"this_property": ["r²SCAN DFPT Raman tensors and χ⁽²⁾ with their ground state (24 atoms, 15 k-points, 60-point k-mesh for the density and further k-points of its own for the field's response): 52 s on 16 vCPUs (AMD EPYC).", "r²SCAN+rVV10 finite-difference Γ-point phonons with their ground state (24 atoms, 40 k-points): 3.5 min on 16 vCPUs (AMD EPYC).", "r²SCAN DFPT permittivity and Born charges with their ground state (24 atoms, 40 k-points, further k-points of its own for the field's response): 10 s on 16 vCPUs (AMD EPYC).", "Together these used 72 vCPU-minutes."]}}